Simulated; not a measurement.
{"formula": "LaSbS", "space_group": "P4/nmm", "property": "surface energy and work function", "of": {"face": "(1 0 0)", "termination": "half a plane of LaSbS, with LaSbS at 2.09 Å beneath it as cut"}, "method": {"name": "r²SCAN+rVV10 on a slab", "program": "dft", "known_error": "In our r²SCAN tests, work functions were 0.2 eV too low on average and up to 0.7 (37 faces of 16 crystals), and five elements' mean surface energies within 21% of measurement; compounds' are untested."}, "notes": ["The surface stress is rough: in our test on one face of a metal, it went from 0.8 to 1.9 N/m with the mesh and the thickness.", "The cut leaves half of one plane on each side, and a face that ends in a whole plane can have very different values.", "The cut breaks 10.6 La–S (3.01 Å), 7.9 La–Sb (3.47 Å) and 5.3 Sb–Sb (2.95 Å) bonds per nm², for the two new faces together.", "The slab is bare and stoichiometric. A learned potential (PET-OMat) chose its cut and starting positions, from which r²SCAN+rVV10 relaxed it. A reconstruction may have been missed, and no other thickness was tried.", "The values leave out spin–orbit coupling."], "values": {"surface_energy_J_per_m2": 1.02, "work_function_eV": 3.86, "tensile_surface_stress_averaged_over_directions_N_per_m": 0.3, "outer_atoms_move_out_from_slab_middle_A": {"La": -0.43, "Sb": 0.01, "S": -0.2}}, "structure": {"origin_choice": 2, "cell": {"a": 4.179, "c": 9.033}, "sites": [["La", "2c", 0.25, 0.25, 0.3067], ["Sb", "2a", 0.75, 0.25, 0], ["S", "2c", 0.25, 0.25, 0.6287]], "relaxed_in": "r²SCAN+rVV10", "starting_structure": "a calculated one from the Open Quantum Materials Database", "slab": {"atoms": 48, "thickness_A": 16.7, "surface_cell": {"a": 8.36, "b": 9.95, "gamma": 65.2}}}, "ground_state": {"method": "r²SCAN+rVV10", "program": "dft", "energy_above_hull_meV_per_atom": 0, "magnetic_order": "none"}, "notes_on_the_results": {"notes": ["Another cut of this face gives 0.95 J/m²."]}, "run_times": {"this_property": ["The learned potential PET-OMat, first guess at the structure, which DFT may not use (6 atoms): 11 s on 4 vCPUs (AMD EPYC).", "The learned potential PET-OMat, screening and relaxations of candidate slabs, 3 runs (at most 112 atoms): from 35 s (1 face) to 1.9 min (13 faces) on 16 vCPUs (AMD EPYC), summing to 3.1 min.", "r²SCAN+rVV10 relaxation in a fixed cell, 4 runs (cell with vacuum): from 7 s (12 atoms, 81 k-points, 4 steps) to 4.0 min (48 atoms, 20 k-points, 6 steps) on 16 vCPUs, summing to 5.9 min.", "r²SCAN+rVV10 single point, 6 runs: from 6 s (12 atoms, 169 k-points, cell with vacuum) to 3.0 min (48 atoms, 42 k-points, cell with vacuum) on 16 vCPUs, summing to 5.3 min.", "r²SCAN+rVV10 single point, 2 runs (6 atoms): 27 s (1,352 k-points) and 44 s (1,248 k-points) on 4 vCPUs (Intel Xeon).", "r²SCAN+rVV10 single point with band energies, 2 runs (24 atoms, 78 k-points, bands at 21 k-points, cell with vacuum): 98 s to 2.5 min each on 16 vCPUs (Intel Xeon).", "Together these used 5.0 vCPU-hours.", "These runs were for 4 cuts of its faces together."]}}